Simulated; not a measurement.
{"material": "AlN with Zn on 18.8% of the cation sites and compensating vacancies on 6.25% of the N sites, stress-free", "wanted": "its permittivity, stiffness and piezoelectric constants", "series": ["AlN with 9 X on cation sites and 3 anion vacancies, in a cell of 48 formula units, stress-free: the element X changes", "AlN with 3n Zn on cation sites and n anion vacancies, in a cell of 48 formula units, stress-free: the number n changes", "Wurtzites with 9 Zn on cation sites and 3 anion vacancies, in a cell of 48 formula units, stress-free: the host changes"], "method": "Plane-wave PAW DFT in our DFT code, at 0 K, in a neutral periodic cell of 48 formula units, Al39Zn9N45, with a smooth cutoff centred at 570 eV (510 in HSE06). Structures were searched with the learned potential PET-MAD, and relaxed on the forces of r²SCAN+rVV10. The cations are in one fixed quasi-random arrangement. Vacancies and guest anions are on the lowest sites that a search of the stress-free phase found. The cell's a and c are relaxed, and it keeps its hexagonal shape. Values in r²SCAN, PBEsol, LDA and HSE06 are each relaxed again in that functional, on its own lattice. Gaps are between the last filled and the first empty level on four k-points that include Γ, after a search for lower electronic states. Optical permittivities and Born charges are by perturbation theory, on k-points that our DFT code refines. The ions' harmonic response, the stiffness and the Berry phases are by finite differences on the k-point (¼, ¼, ¼), and in HSE06 on those four points.", "definitions": "Permittivities are relative and at fixed strain, stiffnesses are at fixed field, and piezoelectric constants are the proper ones. All are those of one domain, with no part from moving walls, hopping defects or a change of phase. Axis 3 is c, from a cation to the anion that it bonds along c, and the tensors are averaged about it. d33f = e33/C33 and e31f = e31 − e33·C13/C33 are a clamped film's, kt² = e33²/(e33² + ε₀·ε33·C33), and the sound speed is the longitudinal one at open circuit. The effective polar frequency is that at which one vibration with all the Born charges' strength would give the ions' part of the permittivity. The shifts are means along axis 3, for a field or a strain along it, and linearity is tested only there. Coordinations are Hoppe's effective ones.", "known_errors": ["Mean errors of r²SCAN+rVV10 against measurements at room temperature, with marks that were set beforehand: undoped wurtzites' stiffness, 5% on 15 values (mark 10%); undoped wurtzites' piezoelectric constants, 17% on 6 values (mark 20%); undoped wurtzites' static permittivity, 8% on 5 values (mark 15%); AlScN's stiffness, 5% on 14 values (mark 10%) and 8% on 6 changes with doping (mark 50%); AlScN's piezoelectric constants e, 10% on 11 values (mark 20%) and 22% on 2 changes with doping (mark 50%); AlScN's piezoelectric constants d, 13% on 7 values (mark 30%); d33 in wurtzite alloys other than AlScN, 57% on 4 values (mark 30%), which misses; their gain in d33, 37% on 6 changes with doping (mark 50%); AlN alloys' coupling, 36% on 7 values (mark 30%) and 65% on 2 changes with doping (mark 50%), which misses; AlN alloys' sound speed, 6% on 5 values (mark 7%) and 20% on 3 changes with doping (mark 50%); AlN alloys' static permittivity, 19% on 8 values (mark 20%); wurtzites' optical permittivity, 12% on 11 values (mark 10%) and 37% on 5 changes with doping (mark 50%), which misses.", "For AlN and its alloys alone, the sizes were off by these amounts: static permittivity −35 to +15% (9 values); constants e −13 to +24% (14 values); constants d −22 to +28% (9 values); coupling −4 to +94% (7 values); stiffness −16 to +14% (19 values); optical permittivity −6 to −3% (3 values).", "Most alloys' measured values are films' or resonators', and laboratories differ by up to about half, so that error may not all be the method's. Strained films, GaN's piezoelectric constants and hosts other than AlN, GaN and ZnO weren't checked against measurements.", "Against denser k-meshes, in three alloys, the semilocal permittivities, stiffnesses and e33 moved by 0.2% at most, and the shears' e by under 2%.", "In 8 polar cells VASP, along our DFT code's patterns of shifts, differed on average by 12.6% in the ions' part of ε33, 1.2% in e33 and 0.3% in C33.", "In 12 nitride alloys, the standard deviation between two or three quasi-random arrangements was 0 to 8% in e33, 1 to 12% in d33f and 0 to 5% in ε33."], "phases": {"wurtzite": {"static_permittivity_33": {"r²SCAN+rVV10": 9.74, "r²SCAN": 9.71, "PBEsol": 10.41, "LDA": 10.11, "HSE06": 9.43}, "static_permittivity_11": {"r²SCAN+rVV10": 7.97, "r²SCAN": 7.96, "PBEsol": 8.51, "LDA": 8.29, "HSE06": 7.78}, "optical_permittivity_33": {"r²SCAN+rVV10": 4.88, "r²SCAN": 4.82, "PBEsol": 5.34, "LDA": 5.23, "HSE06": 4.56}, "optical_permittivity_11": {"r²SCAN+rVV10": 4.55, "r²SCAN": 4.51, "PBEsol": 4.96, "LDA": 4.85, "HSE06": 4.32}, "e33_C_per_m2": {"r²SCAN+rVV10": 1.4, "r²SCAN": 1.35, "PBEsol": 1.44, "LDA": 1.49, "HSE06": 1.37}, "e31_C_per_m2": {"r²SCAN+rVV10": -0.5, "r²SCAN": -0.48, "PBEsol": -0.51, "LDA": -0.53, "HSE06": -0.49}, "e15_C_per_m2": {"r²SCAN+rVV10": -0.29, "r²SCAN": -0.28, "PBEsol": -0.31, "LDA": -0.33, "HSE06": -0.29}, "d33_pm_per_V": {"r²SCAN+rVV10": 6.3, "r²SCAN": 6.0, "PBEsol": 7.1, "LDA": 7.0, "HSE06": 6.2}, "d31_pm_per_V": {"r²SCAN+rVV10": -2.5, "r²SCAN": -2.4, "PBEsol": -2.9, "LDA": -2.9, "HSE06": -2.5}, "d15_pm_per_V": {"r²SCAN+rVV10": -3.2, "r²SCAN": -3.0, "PBEsol": -3.7, "LDA": -3.7, "HSE06": -3.1}, "d33f_pm_per_V": {"r²SCAN+rVV10": 4.61, "r²SCAN": 4.43, "PBEsol": 5.09, "LDA": 5.0, "HSE06": 4.52}, "e31f_C_per_m2": {"r²SCAN+rVV10": -0.96, "r²SCAN": -0.91, "PBEsol": -1.01, "LDA": -1.05, "HSE06": -0.94}, "thickness_coupling_kt2_percent": {"r²SCAN+rVV10": 7.0, "r²SCAN": 6.5, "PBEsol": 7.4, "LDA": 7.7, "HSE06": 6.9}, "C33_GPa": {"r²SCAN+rVV10": 304, "r²SCAN": 305, "PBEsol": 283, "LDA": 298, "HSE06": 303}, "C11_GPa": {"r²SCAN+rVV10": 320, "r²SCAN": 320, "PBEsol": 298, "LDA": 313, "HSE06": 321}, "C12_GPa": {"r²SCAN+rVV10": 123, "r²SCAN": 120, "PBEsol": 117, "LDA": 125, "HSE06": 122}, "C13_GPa": {"r²SCAN+rVV10": 100, "r²SCAN": 98, "PBEsol": 97, "LDA": 103, "HSE06": 100}, "C44_GPa": {"r²SCAN+rVV10": 93, "r²SCAN": 94, "PBEsol": 85, "LDA": 88, "HSE06": 94}, "sound_speed_along_c_km_per_s": {"r²SCAN+rVV10": 9.49, "r²SCAN": 9.49, "PBEsol": 9.2, "LDA": 9.33, "HSE06": 9.49}, "gap_eV": {"r²SCAN+rVV10": 1.26, "r²SCAN": 1.36, "PBEsol": 1.06, "LDA": 1.08, "HSE06": 2.23}, "lattice_constants_A": {"r²SCAN+rVV10": [3.15, 5.03], "r²SCAN": [3.155, 5.039], "PBEsol": [3.158, 5.041], "LDA": [3.131, 5.0], "HSE06": [3.156, 5.032]}, "what_explains_them_in_r²SCAN+rVV10": {"c_over_a": 1.597, "mean_u": 0.3876, "least_and_most_buckling_of_a_column_A": [0.08, 0.72], "volume_per_cation_site_A3": 21.62, "density_g_per_cm3": 3.635, "by_element": {"Al": {"coordination": 3.9, "bond_A": 1.883, "bader_charge_e": 2.49, "born_charge_11_33_e": [2.51, 2.62], "shift_against_N_pm_per_MV_per_cm": 0.23, "shift_against_N_pm_per_percent_of_strain": 0.89}, "Zn": {"coordination": 3.2, "bond_A": 1.969, "bader_charge_e": 1.02, "born_charge_11_33_e": [1.59, 1.88], "shift_against_N_pm_per_MV_per_cm": 0.27, "shift_against_N_pm_per_percent_of_strain": 1.34}, "N": {"coordination": 4.0, "bond_A": 1.895, "bader_charge_e": -2.37, "born_charge_11_33_e": [-2.5, -2.65]}}, "largest_shear_stress_that_the_held_shape_leaves_GPa": 0.6, "vacancies'_and_guest_anions'_sites": [{"what": "anion vacancy", "bonded_sites": ["Al", "Zn", "Zn", "Zn"], "nearest_dopant_A": 1.9, "nearest_vacancy_A": 5.4}, {"what": "anion vacancy", "bonded_sites": ["Al", "Al", "Zn", "Zn"], "nearest_dopant_A": 1.9, "nearest_vacancy_A": 5.4}, {"what": "anion vacancy", "bonded_sites": ["Al", "Al", "Zn", "Zn"], "nearest_dopant_A": 1.9, "nearest_vacancy_A": 5.4}], "effective_polar_frequency_11_33_per_cm": [643, 571], "ions'_part_of_the_permittivity_33": {"linear": 4.86, "between fields of ±1 MV/cm": 4.86}, "with_the_ions_clamped": {"e33_C_per_m2": -0.38, "C33_GPa": 412}, "ions'_part_of_e33_C_per_m2": {"linear": 1.79, "between strains of ±0.5%": 1.79}}}}, "changes": {"from": "AlN, stress-free", "the wurtzite phase's static permittivity along c": {"r²SCAN+rVV10": 0.59, "r²SCAN": 0.54, "PBEsol": 0.62, "LDA": 0.58, "HSE06": 0.28, "methods_agree_on_the_sign": "yes"}, "the wurtzite phase's e33, in C/m²": {"r²SCAN+rVV10": -0.11, "r²SCAN": -0.11, "PBEsol": -0.15, "LDA": -0.15, "HSE06": -0.16, "methods_agree_on_the_sign": "yes"}, "the wurtzite phase's d33 with its plane clamped, in pm/V": {"r²SCAN+rVV10": 0.69, "r²SCAN": 0.62, "PBEsol": 0.61, "LDA": 0.57, "HSE06": 0.5, "methods_agree_on_the_sign": "yes"}, "the wurtzite phase's thickness coupling kt², in %": {"r²SCAN+rVV10": 0.2, "r²SCAN": 0.1, "PBEsol": -0.2, "LDA": -0.2, "HSE06": -0.2, "methods_agree_on_the_sign": "no"}, "the wurtzite phase's C33, in GPa": {"r²SCAN+rVV10": -80, "r²SCAN": -79, "PBEsol": -71, "LDA": -73, "HSE06": -78, "methods_agree_on_the_sign": "yes"}}, "r²SCAN+rVV10_structure_of_the_wurtzite_phase": {"cell_A": [[9.451, 0.0, 0.0], [0.0, 10.913, 0.0], [0.0, 0.0, 10.06]], "fractional_positions": {"Al": "0.9998 0.9978 0.9992; 0.1655 0.2490 0.0023; 0.9989 0.1638 0.2492; 0.1620 0.4148 0.2505; 0.0010 0.9991 0.4999; 0.1652 0.2507 0.4977; 0.9985 0.1623 0.7503; 0.1372 0.3997 0.7625; 0.9980 0.5039 0.0025; 0.1638 0.7498 0.0055; 0.0021 0.6685 0.2518; 0.1638 0.9143 0.2525; 0.0017 0.5028 0.5012; 0.1646 0.7522 0.5030; 0.0021 0.6700 0.7533; 0.1643 0.9180 0.7515; 0.5010 0.2510 0.0022; 0.3294 0.1641 0.2518; 0.4700 0.3947 0.2658; 0.5019 0.2457 0.4998; 0.3335 0.1634 0.7537; 0.3310 0.4958 0.0058; 0.5018 0.7126 0.0209; 0.4985 0.9195 0.2618; 0.5019 0.7436 0.5030; 0.5003 0.9255 0.6726; 0.8339 0.2519 0.9989; 0.6687 0.1662 0.2529; 0.6792 0.0028 0.4916; 0.8351 0.2486 0.5021; 0.6681 0.1637 0.7500; 0.8409 0.4134 0.7411; 0.6702 0.5001 0.9259; 0.8371 0.7518 0.0022; 0.8384 0.9169 0.2513; 0.6692 0.4998 0.5092; 0.8385 0.7497 0.5033; 0.6705 0.6798 0.7465; 0.8352 0.9179 0.7497", "Zn": "0.3072 0.0129 0.0121; 0.3195 0.0069 0.4937; 0.5128 0.3956 0.7533; 0.3278 0.6702 0.2573; 0.3301 0.5028 0.4743; 0.3340 0.7021 0.7630; 0.6926 0.0151 0.0159; 0.8605 0.4031 0.2670; 0.6726 0.6964 0.2682", "N": "0.0002 0.0016 0.1883; 0.1636 0.2487 0.1899; 0.9991 0.1658 0.4402; 0.1546 0.4125 0.4389; 0.9997 0.0017 0.6896; 0.1663 0.2488 0.6902; 0.0005 0.1667 0.9394; 0.1653 0.4168 0.9409; 0.0068 0.5052 0.1875; 0.1569 0.7550 0.1891; 0.0001 0.6651 0.4421; 0.1536 0.9119 0.4377; 0.0055 0.5020 0.6917; 0.1557 0.7560 0.6899; 0.9993 0.6651 0.9404; 0.1585 0.9104 0.9381; 0.3334 0.9991 0.2060; 0.5014 0.2451 0.1912; 0.3328 0.1826 0.4355; 0.5139 0.4126 0.4422; 0.3311 0.0000 0.7038; 0.4984 0.2354 0.6845; 0.3340 0.1796 0.9399; 0.5004 0.4204 0.9510; 0.3328 0.4876 0.1929; 0.5012 0.7616 0.1898; 0.3329 0.6756 0.4578; 0.5112 0.9137 0.4587; 0.5113 0.7587 0.6913; 0.3319 0.6613 0.9537; 0.6664 0.9992 0.2091; 0.8318 0.2425 0.1860; 0.6706 0.1684 0.4409; 0.8335 0.4170 0.4612; 0.6743 0.0031 0.6846; 0.8352 0.2483 0.6915; 0.6656 0.1779 0.9359; 0.8395 0.4163 0.9345; 0.8443 0.7544 0.1877; 0.6704 0.6628 0.4583; 0.8381 0.9140 0.4406; 0.6742 0.5064 0.7095; 0.8381 0.7524 0.6921; 0.6690 0.6690 0.9397; 0.8384 0.9127 0.9363"}}, "run_times": ["one phase's search with PET-MAD, and its r²SCAN+rVV10 relaxations in our DFT code, 2 runs (93 atoms): 855 to 2,665 s each on 8 vCPUs (Intel Xeon).", "r²SCAN+rVV10 relaxations and responses to fields and strains, for 1 phase, in our DFT code (93 atoms): 1,457 s on 16 vCPUs (Intel Xeon).", "the phases relaxed again in r²SCAN, in our DFT code, with steps from PET-MAD (93 atoms): 51 s on 8 vCPUs (Intel Xeon).", "r²SCAN relaxations and responses to fields and strains, for 1 phase, in our DFT code (93 atoms): 37 s on one H100.", "the phases relaxed again in PBEsol, in our DFT code, with steps from PET-MAD (93 atoms): 49 s on 8 vCPUs (Intel Xeon).", "PBEsol relaxations and responses to fields and strains, for 1 phase, in our DFT code (93 atoms): 35 s on one H100.", "the phases relaxed again in LDA, in our DFT code, with steps from PET-MAD (93 atoms): 75 s on 8 vCPUs (Intel Xeon).", "LDA relaxations and responses to fields and strains, for 1 phase, in our DFT code (93 atoms): 29 s on one H100.", "HSE06 relaxations and responses to fields and strains, for 1 phase, in our DFT code (93 atoms): 9,488 s on 16 vCPUs (AMD EPYC 9755)."]}